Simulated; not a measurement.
{"material": "A free film of monoclinic (P2₁/c) HfO2 with (100) faces, 6 layers of cations thick, at its crystal's own lattice, with 1 × (O replaced by 2 Cl) on each face of the cell", "series": ["A free film of monoclinic (P2₁/c) HfO2 with (100) faces, 6 layers of cations thick, at its crystal's own lattice, with both faces ended alike. What changes is the ending.", "A free film of HfO2 with faces that come from the fluorite cube's {100}, 6 layers of cations thick, at its crystal's own lattice, with 1 × (O replaced by 2 Cl) on each face of the cell. What changes is the phase and its face.", "A free film of a compound in the phase monoclinic (P2₁/c) with (100) faces, 6 layers of cations thick, at its crystal's own lattice, with 1 × (O replaced by 2 Cl) on each face of the cell. What changes is the compound."], "method": "Plane-wave PAW DFT in VASP 6.6.1, with static nuclei and a 600 eV cutoff, on a neutral periodic film of Hf12O22Cl4 with 14 Å of vacuum and a dipole correction. It was cut from the crystal's r²SCAN+rVV10 structure (indexed on a cell of 5.087, 5.183 and 5.249 Å at 90.0°, 99.3° and 90.0°), with a face of 5.183 × 5.249 Å at 90.0°. Energies are on a 2×2 k-mesh that is shifted off Γ. Levels are on a 2×2 one with Γ, which can miss a band's edge, and so are HSE06's energies, as differences from r²SCAN+rVV10's. One-shot HSE06 is HSE06's energy and levels on r²SCAN+rVV10's orbitals, without self-consistency. There is no vibrational energy, substrate or electrode. The learned potential PET-MAD, with an electrostatic term of ours, relaxed 858 arrangements of a face on 3 cuts of the crystal, with the inside held, and then 65 whole films. It also relaxed 9 starts made from the forms that like films take at another thickness or strain, in a smaller cell or in a like compound. With steps from PET-MAD, r²SCAN+rVV10 relaxed 6 structures, and this is the lowest that keeps the phase. The others ended +0.12, +0.25, +0.52, +0.54 and +0.54 eV from it. No larger cell was searched, and no other phase unless this film or a like one fell into it. Every atom was free, with no symmetry. The other functionals' values are single points on that structure and on its crystal's. By our own marks, a film keeps its phase if at most a twentieth of its middle layers' bonds break, as few are new, and as vectors they lie within 0.42 Å of the crystal's on average. A bond that moves by over 1.2 Å counts as broken.", "known_errors": ["We have no measured energy for this sort of ending.", "The crystals' ionisation energies in HSE06, one-shot or self-consistent, against 9 from photoemission on oxides and GaN: 7% off on average (our mark is 10%), and 3 are too large in size; the changes between them are 71% off (mark 50%), and 24 of 27 go the right way. This missed our marks.", "A search with twice the effort, from another seed, found a lower form, by over 0.02 J/m², in 3 of 34 films with an ending or moved ions that keep their phase. The largest gain was 0.09 J/m², or 8% of their mean surface energy.", "The records give the forms so found, but a film with no such start may have missed as much.", "In PBEsol, Quantum ESPRESSO's energies for each area differ from VASP's by 1.1% on average, in 82 of our bare films.", "On average over the 348 of our bare HfO2 films that had both, one-shot HSE06 differs from self-consistent HSE06 by 0.3% in the energy for each area, +0.05 eV (+0.6%) in the ionisation energy and +0.13 eV (+2.5%) in the gap.", "Another code, our DFT code, with its own PAW files, puts the polar, antipolar and tetragonal crystals' r²SCAN+rVV10 energies over the monoclinic's within 2.1 meV per cation of VASP's, and within 3.5%."], "doubts": ["It was cut through a plane of cations, which left at least one face grooved or stepped, with its outer plane only partly filled. Its layers here are equal groups of cations in order of their heights as cut, and one may span two planes."], "thickness_at_the_crystal's_density_nm": 1.51, "r²SCAN+rVV10_phase": "Of the 53 bonds that its middle has as cut, it has broken 0, and it has made 0 new. As vectors they lie 0.04 Å from the crystal's. The coordination there is 6.8. So it keeps its phase.", "energies": {"about": "The film's energy over that of its crystal and the gases, for the area of its two faces, so it's their mean. The cell takes up 4 HCl and gives off 2 H2O, as free molecules at 0 K.", "surface_energy_J_per_m2": {"r²SCAN+rVV10": 1.107, "r²SCAN": 0.966, "PBEsol": 0.892, "LDA": 0.999, "one-shot HSE06": 0.822, "HSE06": 0.815, "spread_as_percent_of_the_main_value": 26}, "the_compound's_usual_phase": "monoclinic (P2₁/c)", "the_film's_energy_over_that_phase's_crystal_and_the_gases_meV_per_cation": {"r²SCAN+rVV10": 313.3, "r²SCAN": 273.2, "PBEsol": 252.4, "LDA": 282.7, "one-shot HSE06": 232.7, "HSE06": 230.5}, "coverage": "3.68 × (O replaced by 2 Cl) per nm²", "energy_of_the_change_from_the_bare_film_eV": {"for": "each (O replaced by 2 Cl)", "r²SCAN+rVV10": -1.859, "r²SCAN": -1.697, "PBEsol": -1.567, "LDA": -1.759, "one-shot HSE06": -1.704, "HSE06": -1.71, "methods_agree_on_the_sign": "yes"}}, "r²SCAN+rVV10_stress": {"about": "The film's stress beyond its crystal's, as the mean of its two faces. It's positive where a face would shrink, and x is along the cell's first axis.", "surface_stress_N_per_m": {"xx": -0.72, "yy": -3.12, "xy": -0.78}}, "levels_eV": {"the_top's_vacuum_over_the_bottom's": {"r²SCAN+rVV10": 0.8, "r²SCAN": 0.81, "PBEsol": 0.72, "LDA": 0.7, "HSE06": 0.86}, "about_the_edges": "Against the vacuum beside each face. The film's own edges are its last filled and first empty levels, wherever in the film they lie. The crystal's edges are those of the bulk, placed by the mean potential at the middle layers' cations, so they leave out surface states and confinement.", "the_film's_own_edges": {"r²SCAN+rVV10": {"top": {"ionisation_energy": 8.43, "electron_affinity": 4.54}, "bottom": {"ionisation_energy": 7.63, "electron_affinity": 3.73}, "gap": 3.89}, "one-shot HSE06": {"top": {"ionisation_energy": 9.11, "electron_affinity": 4.06}, "bottom": {"ionisation_energy": 8.3, "electron_affinity": 3.26}, "gap": 5.04}, "HSE06": {"top": {"ionisation_energy": 9.11, "electron_affinity": 4.21}, "bottom": {"ionisation_energy": 8.25, "electron_affinity": 3.36}, "gap": 4.89}}, "the_crystal's_edges": {"r²SCAN+rVV10": {"top": {"ionisation_energy": 9.23, "electron_affinity": 4.68}, "bottom": {"ionisation_energy": 8.43, "electron_affinity": 3.88}, "gap": 4.55}, "one-shot HSE06": {"top": {"ionisation_energy": 9.97, "electron_affinity": 4.22}, "bottom": {"ionisation_energy": 9.17, "electron_affinity": 3.41}, "gap": 5.76}, "HSE06": {"top": {"ionisation_energy": 10.02, "electron_affinity": 4.37}, "bottom": {"ionisation_energy": 9.16, "electron_affinity": 3.51}, "gap": 5.66}}, "change_in_the_crystal's_ionisation_energy_from_the_bare_film_as_the_faces'_mean": {"r²SCAN+rVV10": 0.89, "one-shot HSE06": 0.9, "HSE06": 0.91, "methods_agree_on_the_sign": "yes"}}, "r²SCAN+rVV10_structure": {"about": "Coordinations are Hoppe's effective ones, with their weighted bond lengths. An anion's charge is Bader's, with its hydrogens'. A face's anions are those down to 1.2 Å under its outer layer of cations.", "space_group_within_0.05_A": "P1", "its_cut_leaves_two_like_faces": false, "the_crystal": {"coordination": 6.8, "bond_A": 2.125, "bader_charge_e": 2.65, "anions": ["4 O on 3 cations at 2.08 Å, -1.30 e", "4 O on 4 cations at 2.19 Å, -1.35 e"]}, "layers_of_cations_from_the_top": {"coordination": [5.5, 6.6, 6.8, 6.8, 6.7, 5.4], "bond_A": [2.125, 2.14, 2.124, 2.121, 2.144, 2.109], "bader_charge_e": [2.58, 2.64, 2.65, 2.65, 2.65, 2.55]}, "each_face's_anions_and_any_foreign_ones_inside": {"top": ["1 Cl on 1 cation at 2.33 Å, -0.62 e", "1 Cl on 2 cations at 2.65 Å, -0.67 e", "1 O on 2 cations at 1.92 Å, -1.20 e", "2 O on 3 cations at 2.05 Å, -1.27 e"], "bottom": ["1 Cl on 1 cation at 2.35 Å, -0.64 e", "1 Cl on 2 cations at 2.62 Å, -0.68 e", "3 O on 3 cations at 2.08 Å, -1.28 e"]}, "cell_A": [[5.183, 0.0, 0.0], [0.0, 5.249, 0.0], [0.0, 0.0, 32.9]], "fractional_positions": {"Cl": "0.8900 0.1864 0.7867; 0.2086 0.6900 0.7206; 0.7562 0.7159 0.2712; 0.2619 0.1494 0.2133", "Hf": "0.9966 0.2503 0.7187; 0.5509 0.2120 0.6483; 0.9711 0.7171 0.6459; 0.0521 0.2060 0.5783; 0.4703 0.7058 0.5780; 0.5506 0.3768 0.4937; 0.9703 0.8779 0.4936; 0.0487 0.3645 0.4262; 0.4740 0.8600 0.4242; 0.9713 0.0496 0.3427; 0.5282 0.5219 0.3398; 0.4192 0.0542 0.2784", "O": "0.3278 0.1862 0.6954; 0.7717 0.4737 0.6815; 0.8174 0.0004 0.6804; 0.2608 0.4733 0.6214; 0.2666 0.9673 0.6198; 0.7547 0.9509 0.6047; 0.7707 0.4588 0.6041; 0.3503 0.3687 0.5473; 0.1691 0.8683 0.5469; 0.8511 0.2162 0.5247; 0.6691 0.7165 0.5245; 0.2696 0.1316 0.4681; 0.2541 0.6337 0.4670; 0.7679 0.6095 0.4517; 0.7515 0.1073 0.4513; 0.1740 0.0298 0.3953; 0.3436 0.5240 0.3938; 0.8361 0.3681 0.3742; 0.6750 0.8518 0.3690; 0.2564 0.8083 0.3165; 0.2336 0.2997 0.3146; 0.7088 0.2298 0.3044"}}, "notes_on_the_results": {"doubts": ["It lies on another cut of the crystal than the one that breaks the fewest bonds, on which it ended higher or left its phase. Like films may lie on either cut, and a difference between them can be mainly due to that.", "The bare film that its change counts from lies on another cut of the crystal, so that change includes rearranging the film from one cut to the other."]}, "run_times": ["a crystal's r²SCAN+rVV10 relaxation in VASP, with steps from PET-MAD (12 atoms): 473 s on 16 vCPUs (AMD EPYC).", "a search of the faces with the learned potential PET-MAD, 8 runs (36 to 38 atoms): 77 to 415 s each on 16 vCPUs (AMD EPYC, Intel Xeon).", "a film's r²SCAN+rVV10 relaxation in VASP, with steps from PET-MAD, 9 runs (36 to 38 atoms): 325 to 580 s each on 16 vCPUs (AMD EPYC).", "relaxations with the learned potential PET-MAD, 7 runs (36 to 38 atoms): 16 to 45 s each on 8 vCPUs (AMD EPYC, Intel Xeon).", "a film's single points in VASP, in r²SCAN+rVV10, r²SCAN, PBEsol and the LDA, with Bader's charges by critic2, 2 runs (36 to 38 atoms): 401 to 896 s each on 16 vCPUs (Intel Xeon).", "a film's one-shot HSE06 single point in VASP, after one in r²SCAN+rVV10, 2 runs (36 to 38 atoms): 400 to 625 s each on 16 vCPUs (AMD EPYC, Intel Xeon).", "a film's HSE06 single point in VASP, after one in r²SCAN+rVV10, 2 runs (36 to 38 atoms): 1,178 to 1,993 s each on 32 vCPUs (AMD EPYC, Intel Xeon).", "a crystal's single points in VASP, in r²SCAN+rVV10, r²SCAN, PBEsol and the LDA, with Bader's charges by critic2 (12 atoms): 158 s on 8 vCPUs (AMD EPYC).", "a crystal's one-shot HSE06 single point in VASP, after one in r²SCAN+rVV10, 2 runs (12 atoms): 101 to 135 s each on 8 vCPUs (AMD EPYC).", "a crystal's HSE06 single point in VASP, after one in r²SCAN+rVV10 (12 atoms): 631 s on 16 vCPUs (AMD EPYC).", "a crystal's single points in VASP, in r²SCAN+rVV10, r²SCAN, PBEsol and the LDA, with Bader's charges by critic2 (12 atoms): 176 s on 16 vCPUs (AMD EPYC).", "a crystal's HSE06 single point in VASP, after one in r²SCAN+rVV10 (12 atoms): 583 s on 32 vCPUs (AMD EPYC).", "a molecule's r²SCAN+rVV10 relaxation in VASP, and its single points in the other functionals, 2 runs (2 to 3 atoms): 239 to 457 s each on 16 vCPUs (AMD EPYC)."]}